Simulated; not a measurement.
{"formula": "Ca2Zr7O16", "space_group": "R-3", "property": "quasiparticle band gap", "method": {"name": "G₀W₀ from r²SCAN, without phonons or spin–orbit coupling, but for the values that name the coupling", "program": "dft", "known_error": "In our tests on 47 oxides of early transition metals, G₀W₀ from r²SCAN was nearly always too wide: by 0.3 eV on average against ten band gaps, and by 1.2 against 37 edges of absorption. With Ti, V or Cr that is probably partly because our basis is incomplete."}, "notes": ["For the gap with spin–orbit coupling, each band edge is moved as the coupling moves it in r²SCAN.", "Excitons absorb light below this gap: by some tens of meV in a covalent semiconductor, by up to several tenths of an eV in an oxide, and by 1 to 4 eV where molecular ions or separate groups, such as NO₂⁻ or VO₄³⁻, hold them.", "The DFT code gives the quasiparticle levels, and our own scripts extrapolate them in plane waves and k-points and interpolate them onto a denser mesh of k-points.", "Coordinates of k are in the reciprocal axes of the conventional cell."], "values": {"band_gap_eV": 6.01, "gap_type": "indirect", "valence_top_at": "zone-boundary point k = (0, 0, 1.5)", "conduction_bottom_at": "zone-boundary point k = (0, 0.5, 1)", "least_direct_gap_eV": 6.14, "least_direct_gap_at": "zone-boundary point k = (0, 0, 1.5)", "numerical_error_eV": 0.08, "quasiparticle_weight_at_valence_top": 0.76, "quasiparticle_weight_at_conduction_bottom": 0.81, "gap_between_the_same_states_in_r²SCAN_eV": 4.43, "gap_between_the_same_states_with_bare_exchange_eV": 14.8, "band_gap_with_spin_orbit_eV": 6.01, "least_direct_gap_with_spin_orbit_eV": 6.14}, "structure": {"cell": {"a": 6.368, "c": 26.512}, "sites": [["Ca", "6c", 0, 0, 0.3331], ["Zr", "3a", 0, 0, 0], ["Zr", "18f", 0.001, 0.3734, 0.8862], ["O", "6c", 0, 0, 0.2386], ["O", "6c", 0, 0, 0.425], ["O", "18f", 0.0086, 0.2903, 0.9599], ["O", "18f", 0.0142, 0.2906, 0.1361]], "relaxed_in": "r²SCAN", "starting_structure": "a guess, made by putting other elements into another crystal's structure, and relaxing or resizing it with learned potentials"}, "ground_state": {"method": "r²SCAN", "program": "dft", "energy_above_hull_meV_per_atom": 0, "band_gap_eV": 4.43, "magnetic_order": "none"}, "notes_on_the_results": {"notes": ["On 25 k-points, with the screening and the empty bands cut off at 100 eV, G₀W₀'s gap is an unconverged 5.68 eV. Extrapolating the mesh, from 8 and 25 points, changes that by 0.00 eV. Extrapolating the basis, by runs with harder PAW files and cutoffs of up to 260 eV on a coarser mesh, and by a remainder that is fitted to higher cutoffs in small cells, changes it by +0.33 eV. The numerical error is about ±0.08 eV, mostly from the basis.", "Spin–orbit coupling changes r²SCAN's gap by under 0.02 eV."]}, "run_times": {"this_property": ["G₀W₀@r²SCAN quasiparticle energies with their ground state, 3 runs (25 atoms): from 27 s (4 k-points, 805 bands, 100 eV screening cutoff) to 46 s (2×2×2 k-mesh, 805 bands, 100 eV screening cutoff) on 4 vCPUs (AMD EPYC), summing to 1.9 min.", "G₀W₀@r²SCAN quasiparticle energies with their ground state, 2 runs (25 atoms): 25 s (25 k-points, 805 bands, 100 eV screening cutoff) and 27 s (4 k-points, 1,594 bands, 165 eV screening cutoff) on 16 vCPUs (AMD EPYC).", "G₀W₀@r²SCAN quasiparticle energies with their ground state (25 atoms, 4 k-points, 3,054 bands, 260 eV screening cutoff): 58 s on 60 vCPUs (Intel Xeon).", "r²SCAN single point with band energies, 2 runs (25 atoms, 32 k-points): 10 s (bands at 1 k-point) and 11 s (bands at 4 k-points) on 4 vCPUs (AMD EPYC).", "r²SCAN+SOC single point with band energies (25 atoms, 32 k-points, with a search for the band edges over many further k-points): 18 s on 16 vCPUs (AMD EPYC).", "Together these used 86 vCPU-minutes."]}}